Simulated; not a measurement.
{"film": "amorphous La₂Si₂O₇", "guest": "Ir", "charge": "0", "method": "Plane-wave PAW DFT in our DFT code, at Γ, in fixed periodic cells with one added atom of the guest. Many starts were proposed by a learned potential, and r²SCAN found every structure here, with a cutoff of 330 eV, coarse grids and a held total spin. Energies are single points at those structures, with a free spin and the program's search for lower electronic states, in r²SCAN, r²SCAN+rVV10 and PBEsol at 570 eV, and in HSE06 and DD-PBE0 at 510 eV. (The cutoffs are smooth, and the program's warnings quote their upper ends, 10% higher.) Another method may prefer another site, spin or path than r²SCAN's. DD-PBE0 is PBE0 with 1/ε∞ of exact exchange, here 0.31. A full shell with a wide gap was tested for a magnetic state only in r²SCAN. There is no spin–orbit coupling, and no thermal or zero-point term. A cell's highest filled and lowest empty Kohn–Sham levels are given where they lie at the guest, shifted for its images, which can put them outside the gap.", "cells": "The film is modelled by 6 periodic cells, with no surface, which were chosen from 8 for a low energy, a wide gap and few dangling bonds. First the learned potential PET-MAD-S 1.6 quenched them from the melt at a median rate of about 70 K/ps, with springs to keep hot anions from pairing. r²SCAN, in an earlier build of our DFT code, then aged each by keeping whichever of over 100 local disturbances lowered it, and r²SCAN+rVV10 relaxed it to zero stress. This record uses 2 of them.", "check_against_measurements": "This film and charge haven't been checked. In the method's main check, which it missed, singly charged ions' barriers in SiO₂ and As₂Se₃ were about a quarter too low. Six looser comparisons were from 56% too low to 31% too high, and four disputed or doubtful measurements were missed by factors of 2 to 9.", "known_errors": "Cells' barriers scatter by a median 21% of their mean. A missed chain leaves a barrier too high, and a missed site too low. Searched twice as hard from another seed, 11 barriers under 2.8 eV moved by a mean of 7% (37% at worst). Higher ones are usually too high: 11 moved by a mean of 12% (39% at worst), mostly downwards. The RPA, at r²SCAN's structures, differed from 113 full shells' barriers by a mean of 4%, and VASP's r²SCAN from 14 barriers by 1%. In cells four times as large, 9 barriers at charge +1 moved by a mean of 1.4%, and 3 other saddles weren't found again. Real films have rarer and deeper traps, and other defects, than a few small cells do.", "film_alone": {"atoms_in_a_cell": {"La": 20, "O": 70, "Si": 20}, "density_g_per_cm3": 4.71, "r²SCAN_permittivity_at_Γ_as_a_median_of_three_cells": {"static": 13.55, "optical": 3.24}, "gap_at_Γ_eV": {"r²SCAN": 4.78, "r²SCAN+rVV10": 4.72, "PBEsol": 4.19, "HSE06": 6.01, "DD-PBE0": 7.32}}, "definitions": "A cell's barrier is the highest top on the lowest chain of hops found that takes the guest from its lowest site to a site at least 10 Å away, and counts from the lowest site. The search, in r²SCAN, pulled the guest from the low sites in many directions, ran elastic bands between some of them, converged the saddles that mattered, and relaxed to both sides of each. The other methods were run only at the first site and r²SCAN's one or two highest tops, so they can miss their own highest. It's that atom's own barrier, with no field and no other defect. The charge is the whole cell's, and the barrier has no correction for its images. The film's strain energy is that of its atoms as they stand, with the guest taken away, over the untouched film. Its lasting change compares the last site with the first, each emptied and relaxed. Two of the film's atoms count as bonded up to 0.33 Å over their covalent radii's sum, unless both are Si, Ge, B or P and they share two or more N, O or C neighbours. A bond is listed as broken or made only if their distance also changes by over 0.5 Å, and a metal's contacts with metals, Si or Ge aren't listed.", "this_charge's_mean_energy_over_the_stablest_at_mid-gap_eV": {"r²SCAN": 0.36, "HSE06": 0.67}, "methods_spread_percent_of_r²SCAN's": 3, "methods_agree_on_the_cells'_order": true, "rates": {"about": "log₁₀ of the rate a second of such a move, from each method's mean barrier, with an assumed prefactor of 10¹³ a second, no field, and the film and the charge unchanged. An error of 0.2 eV is 1.5 powers of ten at 400 °C.", "100 °C": {"r²SCAN": -19.7, "r²SCAN+rVV10": -20.1, "PBEsol": -19.4, "HSE06": -19.7, "DD-PBE0": -20.5, "r²SCAN's_slowest_and_fastest_cells": [-21.2, -18.3]}, "400 °C": {"r²SCAN": -5.1, "r²SCAN+rVV10": -5.3, "PBEsol": -5.0, "HSE06": -5.1, "DD-PBE0": -5.6, "r²SCAN's_slowest_and_fastest_cells": [-5.9, -4.4]}}, "by_cell": {"cell 2": {"search": "5 paths that a learned potential proposed, 208 pulls and 13 bands met 167 sites and 37 converged saddles, in 10,664 force calls, of which the last 4,201 gained little or nothing.", "r²SCAN": {"lowest_site": {"film's_bonds_changed": {"broken": {"La–O": 1}}, "neighbours_Å": "O 1.94, O 2.04, La 3.37", "guest's_Bader_charge_e": -0.09, "cell's_moment_μB": 1.0, "guest's_Hirshfeld_moment_μB": 0.78, "highest_filled_level": {"over_the_film's_valence_edge_eV": 2.08, "share_on_the_guest": 0.65}, "lowest_empty_level": {"over_the_film's_valence_edge_eV": 3.21, "share_on_the_guest": 0.68}, "film's_strain_energy_eV": 0.93}, "highest_top": {"distance_from_the_lowest_site_Å": 3.5, "film's_bonds_changed_since_then": {"broken": {"La–O": 12}, "made": {"La–O": 9}}, "neighbours_Å": "O 1.94, O 2.03, La 2.65, La 2.79", "guest's_Bader_charge_e": 0.02, "cell's_moment_μB": 1.0, "guest's_Hirshfeld_moment_μB": 0.72, "highest_filled_level": {"over_the_film's_valence_edge_eV": 1.75, "share_on_the_guest": 0.67}, "lowest_empty_level": {"over_the_film's_valence_edge_eV": 3.32, "share_on_the_guest": 0.62}, "film's_strain_energy_eV": 2.28}, "hops": [{"top_eV": 2.53, "neighbours_at_the_top_Å": "O 1.94, O 2.03, La 2.65, La 2.79", "next_site_eV": 1.85, "neighbours_there_Å": "O 1.95, O 2.00, La 2.70, La 2.86", "guest_moves_Å": 4.6, "film's_largest_move_Å": 1.6, "lesser_sites_passed": 6}, {"top_eV": 2.51, "neighbours_at_the_top_Å": "O 2.07, O 2.15, O 2.46, La 2.67, La 2.90", "next_site_eV": 1.79, "guest_moves_Å": 1.3, "film's_largest_move_Å": 1.8}, {"top_eV": 2.35, "top_is": "the highest point of a pull or a band, as no saddle converged", "neighbours_at_the_top_Å": "O 2.11, O 2.19, O 2.38, La 2.93, La 3.56", "next_site_eV": 1.29, "guest_moves_Å": 1.4, "film's_largest_move_Å": 0.7}, {"top_eV": 1.76, "next_site_eV": 0.91, "guest_moves_Å": 0.8, "film's_largest_move_Å": 1.6, "lesser_sites_passed": 1}, {"top_eV": 2.17, "neighbours_at_the_top_Å": "O 1.96, O 2.22, O 2.30, La 2.74, La 2.94", "next_site_eV": 1.48, "neighbours_there_Å": "O 1.94, O 1.98, La 2.65, La 3.74", "guest_moves_Å": 2.7, "film's_largest_move_Å": 1.6, "lesser_sites_passed": 4}, {"top_eV": 2.15, "neighbours_at_the_top_Å": "O 1.95, O 2.18, O 2.43, La 2.70, La 3.13", "next_site_eV": 2.04, "neighbours_there_Å": "O 2.06, O 2.10, O 2.36, La 2.87, La 2.88, La 3.00", "guest_moves_Å": 1.4, "film's_largest_move_Å": 0.5, "lesser_sites_passed": 1}], "film's_bonds_changed_at_the_end": {"broken": {"La–O": 3}, "made": {"La–O": 2}}, "lasting_change_in_the_film_eV": 0.0}}}, "run_times": ["further relaxations at one charge, in r²SCAN at the searches' cutoff, in our DFT code, 2 runs (111 atoms): 159 to 170 s each on one H100.", "a stretch of the search for hops, in r²SCAN at the searches' cutoff, in our DFT code, 5 runs (111 atoms): 849 to 1,689 s each on one H100.", "searches for saddles and their ends with a learned potential, and not DFT, 4 runs (111 atoms): 647 to 880 s each on one shared H100.", "saddles from proposed paths, in r²SCAN at the searches' cutoff, in our DFT code, 2 runs (111 atoms): 241 to 478 s each on one H100.", "bands that could complete a lower chain, in r²SCAN at the searches' cutoff, in our DFT code, 3 runs (111 atoms): 71 to 137 s each on one H100.", "single points in r²SCAN, with the search for lower states, in our DFT code, 6 runs (110 to 111 atoms): 212 to 858 s each on 8 vCPUs (AMD EPYC 9755, Intel Xeon 6975P-C).", "single points in r²SCAN, then r²SCAN+rVV10, then PBEsol, with the search for lower states, in our DFT code, 6 runs (111 atoms): 233 to 322 s each on 8 vCPUs (AMD EPYC 9755).", "single points in HSE06, then DD-PBE0, with the search for lower states, in our DFT code, 6 runs (111 atoms): 30 to 41 s each on one H100.", "relaxations of the film with the guest taken out, in r²SCAN at the searches' cutoff, in our DFT code, 2 runs (110 atoms): 382 to 422 s each on 4 vCPUs (AMD EPYC 9755)."]}